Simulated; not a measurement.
{"material": "A free film of monoclinic (P2₁/c) ZrO2 with (110) faces, 8 layers of cations thick, at its crystal's own lattice, with 3 × (O replaced by 2 F) on each face of the cell", "series": ["A free film of monoclinic (P2₁/c) ZrO2 with (110) faces, 8 layers of cations thick, at its crystal's own lattice, with both faces ended alike. What changes is the ending.", "A free film of a compound in the phase monoclinic (P2₁/c) with (110) faces, 8 layers of cations thick, at its crystal's own lattice, with 3 × (O replaced by 2 F) on each face of the cell. What changes is the compound.", "A free film of ZrO2 with faces that come from the fluorite cube's {110}, 8 layers of cations thick, at its crystal's own lattice, with 3 × (O replaced by 2 F) on each face of the cell. What changes is the phase and its face.", "A free film of monoclinic (P2₁/c) ZrO2 with (110) faces, 8 layers of cations thick, at its crystal's own lattice, with n × (O replaced by 2 F) on each face of the cell. What changes is the number n."], "method": "Plane-wave PAW DFT in VASP 6.6.1, with static nuclei and a 600 eV cutoff, on a neutral periodic film of Zr16O26F12 with 14 Å of vacuum and a dipole correction. It was cut from the crystal's r²SCAN+rVV10 structure (indexed on a cell of 5.130, 5.234 and 5.291 Å at 90.0°, 99.1° and 90.0°), with a face of 5.291 × 7.328 Å at 96.4°. Energies are on a 2×1 k-mesh that is shifted off Γ. Levels are on a 2×2 one with Γ, which can miss a band's edge, and so are HSE06's energies, as differences from r²SCAN+rVV10's. One-shot HSE06 is HSE06's energy and levels on r²SCAN+rVV10's orbitals, without self-consistency. There is no vibrational energy, substrate or electrode. The learned potential PET-MAD, with an electrostatic term of ours, relaxed 1091 arrangements of a face on 2 cuts of the crystal, with the inside held, and then 58 whole films. With its steps, r²SCAN+rVV10 relaxed 8 structures, and this is the lowest that keeps the phase. The others ended +0.22, +0.60, +0.68, +0.76, +1.02, +1.08 and +1.20 eV from it. No larger cell was searched, and no other phase unless the film fell into it. Every atom was free, with no symmetry. The other functionals' values are single points on that structure and on its crystal's. By our own marks, a film keeps its phase if at most a twentieth of its middle layers' bonds break, as few are new, and as vectors they lie within 0.42 Å of the crystal's on average. A bond that moves by over 1.2 Å counts as broken.", "known_errors": ["We have no measured energy for this sort of ending.", "The crystals' ionisation energies in HSE06, one-shot or self-consistent, against 9 from photoemission on oxides and GaN: 7% off on average (our mark is 10%), and 3 are too large in size; the changes between them are 71% off (mark 50%), and 24 of 27 go the right way. This missed our marks.", "A search with twice the effort, from another seed, found a lower form, by over 0.02 J/m², in 3 of 34 films with an ending or moved ions that keep their phase. The largest gain was 0.09 J/m², or 8% of their mean surface energy.", "The records give the forms so found, but a film with no such start may have missed as much.", "In PBEsol, Quantum ESPRESSO's energies for each area differ from VASP's by 1.1% on average, in 82 of our bare films.", "On average over the 319 of our bare ZrO2 films that had both, one-shot HSE06 differs from self-consistent HSE06 by 0.2% in the energy for each area, +0.05 eV (+0.6%) in the ionisation energy and +0.12 eV (+2.4%) in the gap."], "thickness_at_the_crystal's_density_nm": 1.46, "r²SCAN+rVV10_phase": "Of the 73 bonds that its middle has as cut, it has broken 0, and it has made 0 new. As vectors they lie 0.08 Å from the crystal's. The coordination there is 6.7. So it keeps its phase.", "energies": {"about": "The film's energy over that of its crystal and the gases, for the area of its two faces, so it's their mean. The cell takes up 12 HF and gives off 6 H2O, as free molecules at 0 K.", "surface_energy_J_per_m2": {"r²SCAN+rVV10": -0.898, "r²SCAN": -1.054, "PBEsol": -0.854, "LDA": -0.937, "one-shot HSE06": -0.934}, "the_compound's_usual_phase": "monoclinic (P2₁/c)", "the_film's_energy_over_that_phase's_crystal_and_the_gases_meV_per_cation": {"r²SCAN+rVV10": -269.9, "r²SCAN": -316.9, "PBEsol": -256.8, "LDA": -281.6, "one-shot HSE06": -280.9}, "coverage": "7.78 × (O replaced by 2 F) per nm²", "energy_of_the_change_from_the_bare_film_eV": {"for": "each (O replaced by 2 F)", "r²SCAN+rVV10": -2.092, "r²SCAN": -2.041, "PBEsol": -1.785, "LDA": -2.004, "one-shot HSE06": -1.849, "methods_agree_on_the_sign": "yes"}}, "r²SCAN+rVV10_stress": {"about": "The film's stress beyond its crystal's, as the mean of its two faces. It's positive where a face would shrink, and x is along the cell's first axis.", "surface_stress_N_per_m": {"xx": 0.87, "yy": 0.73, "xy": 0.24}}, "levels_eV": {"the_top's_vacuum_over_the_bottom's": {"r²SCAN+rVV10": -0.18, "r²SCAN": -0.18, "PBEsol": -0.16, "LDA": -0.16}, "about_the_edges": "Against the vacuum beside each face. The film's own edges are its last filled and first empty levels, wherever in the film they lie. The crystal's edges are those of the bulk, placed by the mean potential at the middle layers' cations, so they leave out surface states and confinement.", "the_film's_own_edges": {"r²SCAN+rVV10": {"top": {"ionisation_energy": 9.22, "electron_affinity": 4.88}, "bottom": {"ionisation_energy": 9.39, "electron_affinity": 5.06}, "gap": 4.34}, "one-shot HSE06": {"top": {"ionisation_energy": 9.95, "electron_affinity": 4.43}, "bottom": {"ionisation_energy": 10.13, "electron_affinity": 4.61}, "gap": 5.52}}, "the_crystal's_edges": {"r²SCAN+rVV10": {"top": {"ionisation_energy": 9.25, "electron_affinity": 5.1}, "bottom": {"ionisation_energy": 9.43, "electron_affinity": 5.28}, "gap": 4.15}, "one-shot HSE06": {"top": {"ionisation_energy": 9.98, "electron_affinity": 4.67}, "bottom": {"ionisation_energy": 10.16, "electron_affinity": 4.85}, "gap": 5.31}}, "change_in_the_crystal's_ionisation_energy_from_the_bare_film_as_the_faces'_mean": {"r²SCAN+rVV10": 3.26, "one-shot HSE06": 3.26, "methods_agree_on_the_sign": "yes"}}, "r²SCAN+rVV10_structure": {"about": "Coordinations are Hoppe's effective ones, with their weighted bond lengths. An anion's charge is Bader's, with its hydrogens'. A face's anions are those down to 1.2 Å under its outer layer of cations.", "space_group_within_0.05_A": "P1", "its_cut_leaves_two_like_faces": false, "the_crystal": {"coordination": 6.7, "bond_A": 2.143, "bader_charge_e": 2.67, "anions": ["4 O on 3 cations at 2.10 Å, -1.31 e", "4 O on 4 cations at 2.21 Å, -1.36 e"]}, "layers_of_cations_from_the_top": {"coordination": [6.3, 6.7, 6.8, 6.7, 6.7, 6.7, 6.6, 6.3], "bond_A": [2.1, 2.136, 2.143, 2.14, 2.14, 2.137, 2.133, 2.086], "bader_charge_e": [2.77, 2.72, 2.69, 2.67, 2.67, 2.68, 2.69, 2.77]}, "each_face's_anions_and_any_foreign_ones_inside": {"top": ["1 F on 1 cation at 1.88 Å, -0.65 e", "5 F on 2 cations at 2.15 Å, -0.75 e", "2 O on 4 cations at 2.18 Å, -1.33 e"], "bottom": ["1 F on 1 cation at 1.88 Å, -0.65 e", "5 F on 2 cations at 2.12 Å, -0.75 e", "1 O on 2 cations at 1.94 Å, -1.18 e", "2 O on 4 cations at 2.23 Å, -1.36 e"]}, "cell_A": [[5.291, 0.0, 0.0], [-0.814, 7.283, 0.0], [0.0, 0.0, 32.0]], "fractional_positions": {"F": "0.6082 0.5014 0.7807; 0.3453 0.7056 0.7269; 0.8497 0.2881 0.7196; 0.8761 0.7538 0.7183; 0.3474 0.2688 0.7171; 0.5379 0.9334 0.6700; 0.7916 0.4410 0.3294; 0.9592 0.7911 0.2923; 0.4862 0.8931 0.2668; 0.1360 0.2671 0.2655; 0.6286 0.2555 0.2642; 0.9196 0.9761 0.2193", "Zr": "0.6389 0.5101 0.7222; 0.1834 0.7593 0.6689; 0.1055 0.2829 0.6650; 0.6374 0.4951 0.6153; 0.7118 0.9703 0.6110; 0.1733 0.7952 0.5533; 0.2585 0.2680 0.5446; 0.7080 0.0076 0.5033; 0.7948 0.4844 0.4973; 0.2544 0.3078 0.4367; 0.3367 0.7873 0.4320; 0.7844 0.5256 0.3911; 0.8652 0.0010 0.3823; 0.3270 0.8144 0.3246; 0.4048 0.3070 0.3159; 0.8617 0.0492 0.2745", "O": "0.4176 0.5202 0.6682; 0.9226 0.5258 0.6655; 0.0535 0.0023 0.6547; 0.7617 0.2411 0.6277; 0.2736 0.3210 0.6078; 0.3948 0.7453 0.6073; 0.8929 0.7341 0.6031; 0.4815 0.0304 0.5595; 0.9793 0.0408 0.5586; 0.6179 0.4318 0.5534; 0.1334 0.5209 0.5363; 0.8328 0.7576 0.5138; 0.3431 0.8479 0.4947; 0.9874 0.2393 0.4911; 0.4875 0.2461 0.4887; 0.5592 0.5460 0.4458; 0.0595 0.5550 0.4439; 0.7013 0.9454 0.4408; 0.2147 0.0363 0.4200; 0.9060 0.2729 0.4010; 0.4249 0.3627 0.3800; 0.0618 0.7537 0.3768; 0.5644 0.7606 0.3764; 0.6267 0.0551 0.3323; 0.1291 0.0748 0.3289; 0.3345 0.5602 0.3094"}}, "notes_on_the_results": {"doubts": ["It lies on another cut of the crystal than the one that breaks the fewest bonds, on which it ended higher or left its phase. Its cut leaves part of a rumpled layer on each face, so each of its layers here joins parts of two. Like films may lie on either cut, and a difference between them can be mainly due to that.", "The bare film that its change counts from lies on another cut of the crystal, so that change includes rearranging the film from one cut to the other."]}, "run_times": ["a crystal's r²SCAN+rVV10 relaxation in VASP, with steps from PET-MAD (12 atoms): 274 s on 16 vCPUs (AMD EPYC).", "a search of the faces with the learned potential PET-MAD, 6 runs (48 to 54 atoms): 105 to 284 s each on 16 vCPUs (AMD EPYC, Intel Xeon).", "a film's r²SCAN+rVV10 relaxation in VASP, with steps from PET-MAD, 9 runs (48 to 54 atoms): 444 to 1,056 s each on 16 vCPUs (AMD EPYC, Intel Xeon).", "relaxations with the learned potential PET-MAD, 3 runs (48 to 54 atoms): 24 to 37 s each on 8 vCPUs (AMD EPYC).", "a film's single points in VASP, in r²SCAN+rVV10, r²SCAN, PBEsol and the LDA, with Bader's charges by critic2, 2 runs (48 to 54 atoms): 681 to 1,426 s each on 16 vCPUs (AMD EPYC, Intel Xeon).", "a film's one-shot HSE06 single point in VASP, after one in r²SCAN+rVV10, 2 runs (48 to 54 atoms): 578 to 974 s each on 16 vCPUs (Intel Xeon).", "a crystal's single points in VASP, in r²SCAN+rVV10, r²SCAN, PBEsol and the LDA, with Bader's charges by critic2 (12 atoms): 163 s on 8 vCPUs (Intel Xeon).", "a crystal's one-shot HSE06 single point in VASP, after one in r²SCAN+rVV10, 2 runs (12 atoms): 160 to 197 s each on 8 vCPUs (AMD EPYC, Intel Xeon).", "a crystal's single points in VASP, in r²SCAN+rVV10, r²SCAN, PBEsol and the LDA, with Bader's charges by critic2 (12 atoms): 179 s on 16 vCPUs (AMD EPYC).", "a film's HSE06 single point in VASP, after one in r²SCAN+rVV10 (48 atoms): 4,874 s on 32 vCPUs (AMD EPYC).", "a crystal's HSE06 single point in VASP, after one in r²SCAN+rVV10 (12 atoms): 1,028 s on 32 vCPUs (AMD EPYC).", "a molecule's r²SCAN+rVV10 relaxation in VASP, and its single points in the other functionals, 2 runs (2 to 3 atoms): 457 to 496 s each on 16 vCPUs (AMD EPYC)."]}